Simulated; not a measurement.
{"formula": "NiAu7Zn4", "space_group": "P-1", "property": "electric field gradients and quadrupole couplings", "method": {"name": "r²SCAN", "program": "our DFT code", "known_error": "These runs use's own PAW data, which differ from the ground state's."}, "notes": ["The gradients are for atoms at rest. Vzz is the tensor's principal value of largest size. A coupling is the size of eQVzz/h, for the isotope's tabulated quadrupole moment Q (Stone, IAEA, INDC(NDS)-0833, 2021). A site's number counts its element's sites in the structure's order.", "Spin–orbit coupling is left out, which can move the gradients at and beside Au. In our tests it moved some heavy elements' by next to nothing, and Bi's in Bi₂Se₃ by over half."], "caution": "Some of these results are doubtful; see the notes after them.", "values": {"sites": {"Ni": {"Vzz_1e21_V_per_m2": 1.84, "asymmetry": 0.76, "isotope": "61Ni", "quadrupole_coupling_size_MHz": 7.21, "highest_NQR_line_MHz": 3.93}, "Au1": {"Vzz_1e21_V_per_m2": 9.29, "asymmetry": 0.35, "Vzz_axis": "at 18° to its shortest bond (to Zn)", "isotope": "197Au", "quadrupole_coupling_size_MHz": 123, "highest_NQR_line_MHz": 62.7}, "Au2": {"Vzz_1e21_V_per_m2": -14.0, "asymmetry": 0.65, "Vzz_axis": "towards a neighbouring Ni", "isotope": "197Au", "quadrupole_coupling_size_MHz": 186, "highest_NQR_line_MHz": 99.1}, "Au3": {"Vzz_1e21_V_per_m2": -9.07, "asymmetry": 0.62, "Vzz_axis": "at 41° to its shortest bond (to Zn)", "isotope": "197Au", "quadrupole_coupling_size_MHz": 120, "highest_NQR_line_MHz": 63.7}, "Au4": {"Vzz_1e21_V_per_m2": 12.2, "asymmetry": 0.35, "Vzz_axis": "at 84° to its shortest bond (to Ni)", "isotope": "197Au", "quadrupole_coupling_size_MHz": 162, "highest_NQR_line_MHz": 82.5}, "Zn1": {"Vzz_1e21_V_per_m2": -1.48, "asymmetry": 0.87, "isotope": "67Zn", "quadrupole_coupling_size_MHz": 4.37, "highest_NQR_line_MHz": 1.18}, "Zn2": {"Vzz_1e21_V_per_m2": -2.52, "asymmetry": 0.87, "isotope": "67Zn", "quadrupole_coupling_size_MHz": 7.42, "highest_NQR_line_MHz": 2.01}}}, "structure": {"cell": {"a": 5.118, "b": 5.506, "c": 7.657, "alpha": 70.76, "beta": 71.34, "gamma": 82.84}, "sites": [["Ni", "1a", 0, 0, 0], ["Au", "1c", 0, 0.5, 0], ["Au", "2i", 0.1068, 0.867, 0.3292], ["Au", "2i", 0.3507, 0.7748, 0.6281], ["Au", "2i", 0.4859, 0.768, 0.9688], ["Zn", "2i", 0.1647, 0.395, 0.3175], ["Zn", "2i", 0.3492, 0.2636, 0.7157]], "relaxed_in": "r²SCAN", "starting_structure": "a calculated one from the Alexandria database"}, "ground_state": {"method": "r²SCAN", "program": "our DFT code", "energy_above_hull_meV_per_atom": 54, "magnetic_order": "none"}, "notes_on_the_results": {"notes": ["At Au1, a coarser mesh of k-points changes the gradient by 6%.", "By Löwdin's projections in our DFT code, Au1's d orbitals hold 9.77 electrons, and dxy + dx²−y² − (dxz + dyz)/2 − dz² is 0.00, with z along the axis of Vzz; Au2's d orbitals hold 9.77 electrons, and dxy + dx²−y² − (dxz + dyz)/2 − dz² is +0.02, with z along the axis of Vzz; Au4's d orbitals hold 9.77 electrons, and dxy + dx²−y² − (dxz + dyz)/2 − dz² is −0.01, with z along the axis of Vzz. These counts move charge from anions to cations, so they compare only between sites with like neighbours, and to about 0.03 electron. A positive imbalance makes Vzz more positive, but uneven p orbitals, which aren't counted, often outweigh it.", "The gradient at Au1, Au2, Au3 and Au4 is less sure than the known error says. Those of linear gold(I) were 11 to 38% too small, and those of square-planar gold(III) up to 1.9 mm/s off, most of all where the measured one is near zero.", "The gradient at Ni is less sure than the known error says. In our repeats of gradients over 0.3 × 10²¹ V/m² that passed our other checks, our DFT code's and VASP's sizes differed by over a quarter at 17 of 48 sites of Ni, against 4% of the sites of most other elements.", "At Ni, Zn1 and Zn2, a coarser mesh of k-points may change the gradient by up to a quarter, or by 0.04 × 10²¹ V/m² where it is small.", "Where the asymmetry is near 1, Vzz's sign and axis say little."]}, "run_times": {"this_property": ["Our DFT code, r²SCAN single point with electric field gradients (12 atoms, 1,050 k-points): 58 s on 16 vCPUs (Intel Xeon).", "Our DFT code, r²SCAN single point with electric field gradients on a coarser k-mesh as a check (12 atoms, 480 k-points): 62 s on 16 vCPUs (Intel Xeon).", "Our DFT code, r²SCAN single point (12 atoms, 480 k-points): 59 s on 16 vCPUs (Intel Xeon).", "Together these used 48 vCPU-minutes."]}}